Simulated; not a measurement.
{"formula": "GeSe2", "space_group": "I-42d", "property": "a dopant's or impurity's charge states, levels and formation energy", "of": {"defect": "Na on Ge's site"}, "series": ["Guests on Ge's site in GeSe2 (I-42d)", "Na on Ge's site in different crystals"], "results": {"r²SCAN+rVV10": {"method": {"name": "r²SCAN+rVV10 supercell at one k-point, searched from several starting structures in PBEsol, corrected for its size, and set against HSE06's band edges", "program": "VASP 6.6.1 for the supercells and the alignment of the band edges, and our DFT code for the host's permittivities, gap in HSE06 and competing phases, with our own scripts for the search, the relaxations and the size correction", "known_error": "As it's run here, against 16 measured levels of s and p elements on a site (12 in Si or Ge), this method was 0.09 eV off on average, or 7% of the gap (34% at worst), where guessing mid-gap is 31% off. That passed our mark. It gave no value for 2 more. The tests of the method as it's run here weren't blind: the calculation, and our rules for which values count, were refined after results on those cases had been seen, though nothing was fitted to them. Formation energies were checked only for 8 interstitial 3d metals in Si, and were 0.43 eV (16%) from measured ones on average, and mostly too low.", "formation_energies": "They are VASP's, and aren't shifted to our DFT code's, since no repeat in that code gave one. Only one of the host's elements is set by our DFT code's formation energy of the host. VASP's PAW files here are lighter, and on 247 binary compounds such files' formation energies differed from our DFT code's by 2% on average, but by up to 0.6 eV an ion in oxides."}, "values": {"stable_charges": null, "transition_levels": null, "formation_energy_with_fermi_level_at_valence_band_top_eV": null, "formation_energy_with_fermi_level_in_mid_gap_eV": null}}, "HSE06": {"method": {"name": "HSE06 supercell at one k-point, with the atoms relaxed from where r²SCAN+rVV10 left them after a search in PBEsol, and corrected for its size", "program": "Our DFT code, after the semilocal runs in VASP 6.6.1, with our own scripts for the search, the relaxations and the size correction", "known_error": "As it's run here, against 18 measured levels of s and p elements on a site (13 in Si or Ge), this method was 0.08 eV off on average, or 9% of the gap (36% at worst), and mostly too high, where guessing mid-gap is 32% off. That passed our mark. The tests of the method as it's run here weren't blind: the calculation, and our rules for which values count, were refined after results on those cases had been seen, though nothing was fitted to them."}, "values": {"stable_charges": null, "transition_levels": null}}, "DD-RSH-CAM": {"method": {"name": "DD-RSH-CAM supercell at one k-point, with the atoms relaxed from where r²SCAN+rVV10 left them after a search in PBEsol, and corrected for its size", "program": "Our DFT code, after the semilocal runs in VASP 6.6.1, with our own scripts for the search, the relaxations and the size correction", "known_error": "As it's run here, against 16 measured levels of s and p elements on a site (13 in Si or Ge), this method was 0.10 eV off on average, or 10% of the gap (42% at worst), and mostly too high, where guessing mid-gap is 31% off. That passed our mark. It gave no value for 2 more. The tests of the method as it's run here weren't blind: the calculation, and our rules for which values count, were refined after results on those cases had been seen, though nothing was fitted to them."}, "values": {"stable_charges": null, "transition_levels": null}}}, "explaining_quantities": {"about": "These are for the first supercell, and the charges that came out stable, except those whose energy is only an estimate. Each functional relaxes from the last one's structure, and stops once it's predicted to gain under 8 meV more (16 in r²SCAN, after its first step), so distances may be a few hundredths of an Å off its own minimum, or still the last one's. One k-point can split bonds that should be equal, by as much as 6% for a soft centre in a narrow gap, and so a splitting of that size doesn't show a real distortion. A guest's move off its site may be false too. Orbitals are Kohn–Sham ones at the supercell's one k-point, which misses the band edges, and count from that functional's own valence-band top with no correction for the cell's charge, so they aren't transition levels. The nearest atoms needn't all be bonded.", "host_band_edges_on_r²SCAN+rVV10's_structure_with_the_mean_potentials_aligned": {"r²SCAN+rVV10": {"valence_band_top_eV": 0.0, "conduction_band_bottom_eV": 1.8}, "HSE06": {"valence_band_top_eV": -0.28, "conduction_band_bottom_eV": 2.09}}, "r²SCAN+rVV10": {"moments_and_shares": "within VASP's atomic spheres", "nearest_atoms_of_the_replaced_atom_Å": {"Se": [2.37, 2.37, 2.37, 2.37]}, "by_charge": {"+3": {"is_settled": false, "nearest_atoms_Å": {"Se": [2.87, 2.88, 2.93, 2.93, 2.96, 3.0], "Ge": [3.42, 3.45]}, "guest_off_its_site_Å": 1.79, "largest_move_of_a_host_atom_Å": 0.93, "the_cell's_moment_μB": 0, "highest_filled_orbital": {"eV": -0.07, "percent_on_the_guest": 0}, "lowest_empty_orbital": {"eV": 1.47, "percent_on_the_guest": 0}}, "+1": {"is_settled": false, "nearest_atoms_Å": {"Se": [2.72, 2.84, 2.87, 2.97, 2.98, 3.08], "Ge": [3.34]}, "guest_off_its_site_Å": 1.94, "largest_move_of_a_host_atom_Å": 1.11, "the_cell's_moment_μB": 0, "highest_filled_orbital": {"eV": 0.4, "percent_on_the_guest": 0}, "lowest_empty_orbital": {"eV": 1.44, "percent_on_the_guest": 0}}, "-1": {"is_settled": false, "nearest_atoms_Å": {"Se": [2.7, 2.71, 2.82, 2.87, 3.08, 3.09], "Ge": [3.3, 3.32]}, "guest_off_its_site_Å": 1.95, "largest_move_of_a_host_atom_Å": 0.94, "the_cell's_moment_μB": 0, "highest_filled_orbital": {"eV": 0.34, "percent_on_the_guest": 0}, "lowest_empty_orbital": {"eV": 1.99, "percent_on_the_guest": 0}}, "-3": {"is_settled": false, "nearest_atoms_Å": {"Se": [2.73, 2.74, 2.74, 2.74]}, "guest_off_its_site_Å": 0.04, "largest_move_of_a_host_atom_Å": 0.46, "the_cell's_moment_μB": 0, "highest_filled_orbital": {"eV": 0.42, "percent_on_the_guest": 0}, "lowest_empty_orbital": {"eV": 2.16, "percent_on_the_guest": 0}}}}, "HSE06": {"moments_and_shares": "Hirshfeld's and Voronoi's, in our DFT code", "nearest_atoms_of_the_replaced_atom_Å": {"Se": [2.36, 2.36, 2.36, 2.36]}, "by_charge": {"+3": {"is_settled": false, "nearest_atoms_Å": {"Se": [2.89, 2.89, 2.95, 2.96, 2.98, 3.02], "Ge": [3.45, 3.48]}, "guest_off_its_site_Å": 1.77, "largest_move_of_a_host_atom_Å": 0.95, "the_cell's_moment_μB": 0, "highest_filled_orbital": {"eV": -0.09, "percent_on_the_guest": 0}, "lowest_empty_orbital": {"eV": 2.17, "percent_on_the_guest": 2}}, "+1": {"is_settled": false, "nearest_atoms_Å": {"Se": [2.7, 2.84, 2.88, 2.99, 2.99, 3.11], "Ge": [3.34]}, "guest_off_its_site_Å": 1.92, "largest_move_of_a_host_atom_Å": 1.12, "the_cell's_moment_μB": 0, "highest_filled_orbital": {"percent_on_the_guest": 1}, "lowest_empty_orbital": {"eV": 2.15, "percent_on_the_guest": 1}}, "0": {"is_settled": false, "nearest_atoms_Å": {"Se": [2.71, 2.74, 2.84, 2.96, 3.02, 3.17], "Ge": [3.31]}, "guest_off_its_site_Å": 1.95, "largest_move_of_a_host_atom_Å": 0.94, "the_cell's_moment_μB": 1, "moment_on_the_guest_μB": 0.01, "highest_filled_orbital": {"eV": 0.37, "percent_on_the_guest": 1}, "lowest_empty_orbital": {"eV": 1.43, "percent_on_the_guest": 1}}, "-1": {"is_settled": false, "nearest_atoms_Å": {"Se": [2.69, 2.69, 2.86, 2.9, 3.09, 3.1], "Ge": [3.3, 3.32]}, "guest_off_its_site_Å": 1.92, "largest_move_of_a_host_atom_Å": 0.91, "the_cell's_moment_μB": 0, "highest_filled_orbital": {"eV": 0.38, "percent_on_the_guest": 1}, "lowest_empty_orbital": {"eV": 2.66, "percent_on_the_guest": 0}}, "-3": {"is_settled": false, "nearest_atoms_Å": {"Se": [2.73, 2.74, 2.74, 2.74]}, "guest_off_its_site_Å": 0.04, "largest_move_of_a_host_atom_Å": 0.46, "the_cell's_moment_μB": 0, "highest_filled_orbital": {"eV": 0.44, "percent_on_the_guest": 3}, "lowest_empty_orbital": {"eV": 2.82, "percent_on_the_guest": 0}}}}, "DD-RSH-CAM": {"moments_and_shares": "Hirshfeld's and Voronoi's, in our DFT code", "nearest_atoms_of_the_replaced_atom_Å": {"Se": [2.36, 2.36, 2.36, 2.36]}, "by_charge": {"+3": {"is_settled": false, "nearest_atoms_Å": {"Se": [2.89, 2.89, 2.95, 2.95, 2.97, 3.02], "Ge": [3.45, 3.48]}, "guest_off_its_site_Å": 1.77, "largest_move_of_a_host_atom_Å": 0.95, "the_cell's_moment_μB": 0, "highest_filled_orbital": {"eV": -0.08, "percent_on_the_guest": 0}, "lowest_empty_orbital": {"eV": 2.55, "percent_on_the_guest": 2}}, "+1": {"is_settled": false, "nearest_atoms_Å": {"Se": [2.7, 2.83, 2.87, 2.99, 3.0, 3.1], "Ge": [3.34]}, "guest_off_its_site_Å": 1.91, "largest_move_of_a_host_atom_Å": 1.11, "the_cell's_moment_μB": 0, "highest_filled_orbital": {"eV": 0.49, "percent_on_the_guest": 1}, "lowest_empty_orbital": {"eV": 2.51, "percent_on_the_guest": 1}}, "0": {"is_settled": false, "nearest_atoms_Å": {"Se": [2.7, 2.73, 2.84, 2.98, 3.02, 3.16], "Ge": [3.3]}, "guest_off_its_site_Å": 1.94, "largest_move_of_a_host_atom_Å": 0.93, "the_cell's_moment_μB": 1, "moment_on_the_guest_μB": 0.01, "highest_filled_orbital": {"eV": 0.42, "percent_on_the_guest": 1}, "lowest_empty_orbital": {"eV": 1.79, "percent_on_the_guest": 1}}, "-1": {"is_settled": false, "nearest_atoms_Å": {"Se": [2.68, 2.68, 2.86, 2.9, 3.1, 3.11], "Ge": [3.3, 3.32]}, "guest_off_its_site_Å": 1.91, "largest_move_of_a_host_atom_Å": 0.9, "the_cell's_moment_μB": 0, "highest_filled_orbital": {"eV": 0.42, "percent_on_the_guest": 1}, "lowest_empty_orbital": {"eV": 3.07, "percent_on_the_guest": 0}}, "-3": {"is_settled": false, "nearest_atoms_Å": {"Se": [2.73, 2.73, 2.73, 2.73]}, "guest_off_its_site_Å": 0.04, "the_cell's_moment_μB": 0, "highest_filled_orbital": {"eV": 0.47, "percent_on_the_guest": 3}, "lowest_empty_orbital": {"eV": 3.25, "percent_on_the_guest": 0}}}}}, "structure": {"host": {"relaxed_in": "r²SCAN+rVV10", "relaxed_by": "our DFT code", "cell": {"a": 5.793, "c": 9.642}, "sites": [["Ge", "4a", 0, 0, 0], ["Se", "8d", 0.2477, 0.25, 0.125]], "starting_structure": "a calculated one from the Materials Project"}, "defect_in_r²SCAN+rVV10": {"supercell_vectors_Å": [[-11.586, 0.0, 0.0], [0.0, -11.586, 0.0], [-5.793, -5.793, 9.642]], "the_16_nearest_atoms_from_the_guest_by_charge_Å": {"+3, not settled": [["Se", -2.08, 1.97, 0.2], ["Se", 2.1, -1.96, 0.2], ["Se", 1.71, 1.28, -2.01], ["Se", -1.69, -1.3, -2.01], ["Se", 0.88, 0.75, 2.72], ["Se", -0.88, -0.83, 2.75], ["Ge", -3.28, 0.15, -0.95], ["Ge", 3.31, -0.15, -0.96], ["Se", -1.62, 3.66, -1.42], ["Se", 1.67, -3.66, -1.42], ["Se", -4.2, -1.35, 0.61], ["Se", 4.25, 1.34, 0.6], ["Se", 1.47, 4.42, 0.59], ["Se", -1.43, -4.44, 0.59], ["Se", -1.42, 1.4, -4.3], ["Se", 1.49, -1.4, -4.3]], "+1, not settled": [["Se", -1.99, 1.72, 0.72], ["Se", 2.23, -1.75, 0.28], ["Se", -1.84, -1.04, -1.94], ["Se", 1.66, 1.54, -1.92], ["Se", -0.95, -0.61, 2.76], ["Se", 0.87, 0.91, 2.81], ["Ge", -3.28, 0.36, -0.56], ["Ge", 3.3, 0.12, -0.92], ["Se", 1.71, -3.43, -1.35], ["Se", -1.53, -4.07, 0.8], ["Se", 4.13, 1.55, 0.74], ["Se", -1.48, 1.75, -3.96], ["Se", 1.4, -1.19, -4.21], ["Ge", 0.06, -2.33, 4.18], ["Se", -4.58, -1.25, 0.62], ["Ge", -0.1, 2.74, 4.06]], "-1, not settled": [["Se", -2.08, 1.55, 0.74], ["Se", 2.07, -1.59, 0.71], ["Se", 1.77, 1.3, -1.77], ["Se", -1.77, -1.4, -1.78], ["Se", 0.85, 0.72, 2.87], ["Se", -0.98, -0.77, 2.82], ["Ge", -3.25, 0.07, -0.52], ["Ge", 3.28, -0.13, -0.52], ["Se", 1.35, -1.52, -3.95], ["Se", -1.41, 1.41, -3.99], ["Se", 1.41, 4.3, 0.75], ["Se", -1.48, -4.42, 0.71], ["Se", -4.47, -1.52, 0.76], ["Se", 4.52, 1.45, 0.75], ["Se", -1.63, 4.25, -1.67], ["Ge", 0.02, -2.58, 4.13]], "-3, not settled": [["Se", 1.75, 1.72, 1.19], ["Se", 1.73, -1.79, -1.15], ["Se", -1.78, -1.72, 1.18], ["Se", -1.71, 1.76, -1.22], ["Ge", 2.91, -0.3, -2.34], ["Ge", 0.25, 2.88, 2.38], ["Ge", -2.91, 0.26, -2.37], ["Ge", -0.31, -2.94, 2.35], ["Se", 1.46, 1.29, -3.44], ["Se", 1.31, -1.51, 3.42], ["Se", -1.49, -1.38, -3.44], ["Se", -1.36, 1.44, 3.48], ["Se", -1.36, 4.31, 1.28], ["Se", 4.35, 1.31, -1.26], ["Se", -4.35, -1.35, -1.27], ["Se", 1.43, 4.32, -1.27]]}}}, "notes": {"on all the methods": ["Charges from +3 to −3 were calculated, in a supercell of 48 atoms whose images lie 11.6 Å apart. There, at one mean-value k-point, away from Γ, VASP relaxed 29 defect structures with PBEsol, and then, with r²SCAN+rVV10, the best at each charge that the defect held. A relaxation stops, often at its first step in the second functional, once it is predicted to gain under 4 meV more in the first or 8 meV in the second (16 after its first step), and that gain is counted. One that runs out of steps may have up to 50 meV left. The size correction (after Kumagai and Oba) uses a static permittivity of 9.4 to 10.5 by axis.", "At a charge of −2 and −3 at least one starting structure didn't settle, or moved atoms too far out for this cell, and is left out. At a charge of +3 and +1 even the tetrahedra far from the defect turn, though they keep their bonds, so the energy there depends more than usual on the cell's size.", "This Na has no valence electron left to give once the defect's charge is −3, so at −1, +1 and +3 the further holes are on the host's atoms.", "Only the nearest neighbours are listed, so longer bonds may be left out.", "Every value leaves out spin–orbit coupling, which in r²SCAN+rVV10 narrows the host's gap by 0.06 eV (4%).", "The host was relaxed with its symmetry kept. On a coarser k-mesh that both codes took, VASP's gap with the supercell's PAW files differs from our DFT code's in HSE06 by +0.000 eV (+0.0%), and in DD-RSH-CAM by −0.019 eV (−0.7%).", "DD-RSH-CAM's share of exact exchange comes from the electronic permittivity in r²SCAN, and wasn't made self-consistent. Fitted to the screening in the random-phase approximation on r²SCAN's bands, its inverse range is 1.19 Å⁻¹.", "The search can miss a lower structure. In the quickest 59 settled defects of a random sample, twelve further random starting structures at each charge that they held lowered the least energy at some Fermi level by over 0.1 eV in 8, in r²SCAN's first supercell, and by up to 1.3 eV (26% of that gap). This record's search had no such random structures.", "To scale any error here, 0.1 eV is 4.2% of this crystal's gap in HSE06. The tests and other runs of ours that the methods' notes cite mostly used earlier builds of the programs."], "on r²SCAN+rVV10": ["The band edges are HSE06's, by our DFT code, 2.4 eV apart, with the top placed by VASP. Aligned by the mean electrostatic potential, HSE06's valence-band top lies 0.28 eV below r²SCAN+rVV10's, and its conduction-band bottom 0.29 eV above r²SCAN+rVV10's, whose gap is 1.80 eV with the supercell's settings. Unless it is said below, a deep level stays put while those edges move, so its depth changes by that edge's shift.", "The defect's levels aren't settled, since at a charge of −2 and −3 a rearrangement reached the far half of the cell. Started from the same rearrangement, the perfect supercell gains nothing that matters in PBEsol, so the rearrangement is the defect's own, and reaches too far for this cell.", "The study goes on without counting those runs of the defect, so none of the numbers below is settled. As the Fermi level rises through the gap, the defect's charge goes from +3 to +1, then −1, then −3. (+3/+1) isn't settled: at a charge of +2, no state was found that holds its electron, but with a calculated band mass of 0.67 free-electron masses that would be bound too tightly for a hydrogen-like model. Whatever that state's energy, the charges +3 and +1 cross 0.35 eV above the valence-band top and 2.03 eV below the conduction-band bottom. The charge of +1 may not be stable at all, since the state at a charge of +2 may lie lower. (+1/−1) lies 0.81 eV above the valence-band top and 1.56 eV below the conduction-band bottom. It takes more than one electron at once (negative U), and there the charge 0 lies 0.74 eV higher by a hydrogen-like estimate. (−1/−3) lies 1.69 eV above the valence-band top and 0.68 eV below the conduction-band bottom. It takes more than one electron at once (negative U), and there the charge −2 lies 0.12 eV higher with its hole self-trapped (and its self-interaction taken out).", "At a charge of −3, it has 4 Se at 2.74 Å, where Ge had 4 Se at 2.37 Å. At a charge of −1, it has 6 Se at 2.70 to 3.09 Å, where Ge had 4 Se at 2.37 Å, and lies 2.0 Å off the site, and 2 Se atoms have moved 0.9 Å towards the defect's site, and two Se have formed a bond of 2.36 Å. At a charge of +1, it has 6 Se at 2.72 to 3.08 Å, where Ge had 4 Se at 2.37 Å, and lies 1.9 Å off the site, and 4 Se atoms have moved 0.9 to 1.1 Å off their sites, and two Se have formed a bond of 2.37 Å. At a charge of +3, it has 6 Se at 2.87 to 3.00 Å and 2 Ge at 3.42 to 3.45 Å, where Ge had 4 Se at 2.37 Å, and lies 1.8 Å off the site, and 6 Se atoms have moved 0.8 to 0.9 Å off their sites, and two Se have formed a bond of 2.37 Å.", "Formation energy, not settled: 2.16 eV with the Fermi level in mid-gap (1.02 eV at the valence-band top and −0.39 eV at the conduction-band bottom), under the conditions of growth that favour the defect most, with chemical potentials, counted from the elements at 0 K, of −2.28 eV for Na and −0.90 eV for Ge, in equilibrium with elemental Se and solid Na₂Ge₂Se₅ from the Materials Project. Where the energy is below zero, the defect would form until it had moved the Fermi level.", "At a charge of −2 the defect can capture an electron from the conduction-band bottom, which frees 0.80 eV. Its luminescence isn't settled, since its levels aren't, so these numbers are only for information. The atoms then move, by 6.1 amu^½ Å in mass-weighted distance, and give 0.41 eV to phonons, so the emission peaks at 0.40 eV. Of that relaxation, 0.05 eV is the correction for the cell's size, mostly for the ions' polarisation beyond it. The motion and its forces are only those within the cell. By the forces that set off that motion, the phonons' mean energy is 23 meV, and so the Huang–Rhys factor is 18. That makes the band 0.23 eV wide at half its height in the cold, and 0.35 eV at 300 K. The two states' parabolas cross 0.10 eV up, which is the classical barrier to capture without light. Any error in HSE06's gap passes into these energies. This capture is at the level (−2/−3), 1.57 eV above the valence-band top and 0.80 eV below the conduction-band bottom. That isn't among the levels above, since the state at a charge of −2 misses being stable by 0.12 eV where it comes nearest. In that state the hole traps itself. It is shared by two Se, which close from 3.73 to 3.25 Å and hold 52% and 21% of its orbital.", "These further numbers aren't settled. States at a charge of +2 and 0 aren't counted, since this method can't put a further, loosely held hole on the same footing as the trapped first one. States at a charge of −2 and −3 aren't counted, since a rearrangement reached the far half of the cell. If they are counted, then by r²SCAN+rVV10's own states, at +3, +2, +1, 0, −1, −2 and −3, without the trapped one, (+3/+2) lies 0.28 eV above the valence-band top, (+2/+1) lies 0.42 eV above the valence-band top, (+1/0) lies 0.73 eV above the valence-band top, (0/−1) lies 0.89 eV above the valence-band top, the uncounted state at a charge of −2 misses being stable by 0.17 eV and the uncounted state at a charge of −3 misses being stable by 0.12 eV.", "The chemical potentials rest on energies at 0 K in r²SCAN+rVV10, by our DFT code, of the elements, the host and any competing phases, each relaxed within its symmetry and searched for lower magnetic states in small cells. Those phases were picked from lists of known and predicted crystals by earlier calculations and learned potentials' estimates, so one may have been missed. Unmeasured cells that seem to be only the host with a little of the guest weren't counted.", "At a charge of −1 it has moved so far that it is really an interstitial beside a vacancy."], "on HSE06": ["The defect's levels aren't settled, since at a charge of −2 and −3 a rearrangement reached the far half of the cell. Started from the same rearrangement, the perfect supercell gains nothing that matters in PBEsol, so the rearrangement is the defect's own, and reaches too far for this cell. The study goes on without counting those runs of the defect, so none of the numbers below is settled.", "Our DFT code then relaxed the perfect cell and ten of the defect's structures in HSE06, on the same lattice but without dispersion forces. The perfect cell's atoms moved by up to 0.02 Å, which gained 0.05 eV, and the defect's structures were given the same moves beforehand. The valence-band top and the gap of 2.44 eV are HSE06's by our DFT code for the crystal's own cell, whose atoms were relaxed likewise, but on a k-mesh and with its symmetry kept. That widened the gap by 0.07 eV.", "At each structure's end our DFT code searched for a lower electronic state, with the net spin free. The atoms were held in that search, so it can miss a state that is lower only once they have moved. For the states that count it found none more than 0.03 eV lower.", "As the Fermi level rises through the gap, the defect's charge goes from +3 to +1, then 0, then −1, then −3. (+3/+1) lies 0.45 eV above the valence-band top and 1.99 eV below the conduction-band bottom. It takes more than one electron at once, but there the charge +2 lies 0.01 eV higher, so near that a negative U isn't shown. (+1/0) lies 0.90 eV above the valence-band top and 1.55 eV below the conduction-band bottom. (0/−1) lies 0.93 eV above the valence-band top and 1.52 eV below the conduction-band bottom. (−1/−3) lies 1.85 eV above the valence-band top and 0.59 eV below the conduction-band bottom. It takes more than one electron at once (negative U), and there the charge −2 lies 0.41 eV higher.", "Counting from the valence-band top, the study from r²SCAN+rVV10's energies, in HSE06's gap of 2.38 eV on r²SCAN's structure, has (+3/+1) unsettled at 0.35 eV; (+1/−1) at 0.81 eV; (−1/−3) at 1.69 eV.", "At a charge of −3, it has 4 Se at 2.74 Å, where Ge had 4 Se at 2.36 Å. At a charge of −1, it has 6 Se at 2.69 to 3.10 Å, where Ge had 4 Se at 2.36 Å, and lies 1.9 Å off the site, and 2 Se atoms have moved 0.9 Å towards the defect's site, and two Se have formed a bond of 2.36 Å. At a charge of 0, with one unpaired electron and 79% of the atoms' spin on two Se, it has 6 Se at 2.71 to 3.17 Å, where Ge had 4 Se at 2.36 Å, and lies 2.0 Å off the site, and 3 Se atoms have moved 0.9 Å off their sites, and two Se have formed a bond of 2.36 Å. At a charge of +1, it has 6 Se at 2.70 to 3.11 Å, where Ge had 4 Se at 2.36 Å, and lies 1.9 Å off the site, and 4 Se atoms have moved 0.9 to 1.1 Å off their sites, and two Se have formed a bond of 2.36 Å. At a charge of +3, it has 6 Se at 2.89 to 3.02 Å and 2 Ge at 3.45 to 3.48 Å, where Ge had 4 Se at 2.36 Å, and lies 1.8 Å off the site, and 8 Se atoms have moved 0.7 to 1.0 Å off their sites, and two Se have formed a bond of 2.36 Å.", "The defect's own relaxation in HSE06 gained 0.05 eV at +3, 0.04 eV at +2, 0.03 eV at +1, 0.04 eV at 0, 0.03 eV at −1, 0.02 eV at −2 and 0.02 eV at −3.", "At a charge of −2 the defect can capture an electron from the conduction-band bottom, which frees 1.00 eV. Its luminescence isn't settled, since its levels aren't, so these numbers are only for information. The atoms then move, by 6.5 amu^½ Å in mass-weighted distance, and give 0.45 eV to phonons, so the emission peaks at 0.55 eV. Of that relaxation, 0.02 eV is the correction for the cell's size, mostly for the ions' polarisation beyond it. The motion and its forces are only those within the cell. By the forces that set off that motion, the phonons' mean energy is 23 meV, and so the Huang–Rhys factor is 20. That makes the band 0.24 eV wide at half its height in the cold, and 0.37 eV at 300 K. The two states' parabolas cross 0.16 eV up, which is the classical barrier to capture without light. Any error in HSE06's gap passes into these energies. This capture is at the level (−2/−3), 1.45 eV above the valence-band top and 1.00 eV below the conduction-band bottom. That isn't among the levels above, since the state at a charge of −2 misses being stable by 0.41 eV where it comes nearest. In that state, with one unpaired electron and 76% of the atoms' spin on two Se, it has 4 Se at 2.71 to 2.83 Å, where Ge had 4 Se at 2.36 Å, and lies 0.3 Å off the site.", "These further numbers aren't settled. States at a charge of −2 and −3 aren't counted, since a rearrangement reached the far half of the cell before the hybrid's own relaxation. If they are counted, then by HSE06's own states, at +3, +2, +1, 0, −1, −2 and −3, the uncounted state at a charge of −2 misses being stable by 0.21 eV, and the uncounted state at a charge of −3 misses being stable by 0.08 eV.", "At a charge of 0 it has moved so far that it is really an interstitial beside a vacancy."], "on DD-RSH-CAM": ["The defect's levels aren't settled, since at a charge of −2 and −3 a rearrangement reached the far half of the cell. Started from the same rearrangement, the perfect supercell gains nothing that matters in PBEsol, so the rearrangement is the defect's own, and reaches too far for this cell. The study goes on without counting those runs of the defect, so none of the numbers below is settled.", "Our DFT code then relaxed the perfect cell and ten of the defect's structures in DD-RSH-CAM, on the same lattice but without dispersion forces. The perfect cell's atoms moved by up to 0.02 Å, which gained 0.07 eV, and the defect's structures were given the same moves beforehand. The valence-band top and the gap of 2.85 eV are DD-RSH-CAM's by our DFT code for the crystal's own cell, whose atoms were relaxed likewise, but on a k-mesh and with its symmetry kept. That widened the gap by 0.09 eV. DD-RSH-CAM's share of exact exchange falls from 100% at short range to 14% at long range, which is the inverse of the crystal's electronic permittivity, and is half way between at 0.4 Å.", "At each structure's end our DFT code searched for a lower electronic state, with the net spin free. The atoms were held in that search, so it can miss a state that is lower only once they have moved. For the states that count it found none more than 0.03 eV lower.", "As the Fermi level rises through the gap, the defect's charge goes from +3 to +1, then 0, then −1, then −3. (+3/+1) lies 0.65 eV above the valence-band top and 2.20 eV below the conduction-band bottom. It takes more than one electron at once, but there the charge +2 lies 0.00 eV higher, so near that a negative U isn't shown. (+1/0) lies 1.08 eV above the valence-band top and 1.77 eV below the conduction-band bottom. (0/−1) lies 1.13 eV above the valence-band top and 1.72 eV below the conduction-band bottom. (−1/−3) lies 2.06 eV above the valence-band top and 0.79 eV below the conduction-band bottom. It takes more than one electron at once (negative U), and there the charge −2 lies 0.41 eV higher.", "Counting from the valence-band top, the study from r²SCAN+rVV10's energies, in HSE06's gap of 2.4 eV, has (+3/+1) unsettled at 0.35 eV; (+1/−1) at 0.81 eV; (−1/−3) at 1.69 eV. That puts (+1/−1) 1.56 eV and (−1/−3) 0.68 eV below HSE06's conduction-band bottom.", "At a charge of −3, it has 4 Se at 2.73 Å, where Ge had 4 Se at 2.36 Å. At a charge of −1, it has 6 Se at 2.68 to 3.11 Å, where Ge had 4 Se at 2.36 Å, and lies 1.9 Å off the site, and 2 Se atoms have moved 0.9 Å towards the defect's site, and two Se have formed a bond of 2.37 Å. At a charge of 0, with one unpaired electron and 80% of the atoms' spin on two Se, it has 6 Se at 2.70 to 3.16 Å, where Ge had 4 Se at 2.36 Å, and lies 1.9 Å off the site, and 4 Se atoms have moved 0.7 to 0.9 Å off their sites, and two Se have formed a bond of 2.35 Å. At a charge of +1, it has 6 Se at 2.70 to 3.10 Å, where Ge had 4 Se at 2.36 Å, and lies 1.9 Å off the site, and 5 Se atoms have moved 0.8 to 1.1 Å off their sites, and two Se have formed a bond of 2.35 Å. At a charge of +3, it has 6 Se at 2.89 to 3.02 Å and 2 Ge at 3.45 to 3.48 Å, where Ge had 4 Se at 2.36 Å, and lies 1.8 Å off the site, and 8 Se atoms have moved 0.7 to 1.0 Å off their sites, and two Se have formed a bond of 2.35 Å.", "The defect's own relaxation in DD-RSH-CAM gained 0.05 eV at +3, 0.04 eV at +2, 0.04 eV at +1, 0.03 eV at 0, 0.03 eV at −1, 0.02 eV at −2 and 0.02 eV at −3.", "At a charge of −2 the defect can capture an electron from the conduction-band bottom, which frees 1.20 eV. Its luminescence isn't settled, since its levels aren't, so these numbers are only for information. The atoms then move, by 6.5 amu^½ Å in mass-weighted distance, and give 0.46 eV to phonons, so the emission peaks at 0.74 eV. Of that relaxation, 0.02 eV is the correction for the cell's size, mostly for the ions' polarisation beyond it. The motion and its forces are only those within the cell. By the forces that set off that motion, the phonons' mean energy is 23 meV, and so the Huang–Rhys factor is 20. That makes the band 0.24 eV wide at half its height in the cold, and 0.37 eV at 300 K. The two states' parabolas cross 0.30 eV up, which is the classical barrier to capture without light. Any error in DD-RSH-CAM's gap passes into these energies. This capture is at the level (−2/−3), 1.65 eV above the valence-band top and 1.20 eV below the conduction-band bottom. That isn't among the levels above, since the state at a charge of −2 misses being stable by 0.41 eV where it comes nearest. In that state, with one unpaired electron and 78% of the atoms' spin on two Se, it has 4 Se at 2.71 to 2.82 Å, where Ge had 4 Se at 2.36 Å.", "These further numbers aren't settled. States at a charge of −2 and −3 aren't counted, since a rearrangement reached the far half of the cell before the hybrid's own relaxation. If they are counted, then by DD-RSH-CAM's own states, at +3, +2, +1, 0, −1, −2 and −3, the uncounted state at a charge of −2 misses being stable by 0.28 eV, and the uncounted state at a charge of −3 misses being stable by 0.21 eV."]}, "run_times": ["HSE06 single point, with a search for lower states, in our DFT code, 2 runs (48 atoms): 104 to 244 s each on 8 vCPUs (AMD EPYC).", "HSE06 relaxation, with a search for lower states, in our DFT code, 11 runs (48 atoms): 130 to 2,152 s each on 8 vCPUs (AMD EPYC, Intel Xeon).", "HSE06 band edges of the host in our DFT code (6 atoms): 10 s on 16 vCPUs (AMD EPYC).", "HSE06 relaxation of the host's own cell in our DFT code (6 atoms): 11 s on 8 vCPUs (AMD EPYC).", "HSE06 band edges of the host in our DFT code (6 atoms): 81 s on 8 vCPUs (Intel Xeon).", "DD-RSH-CAM single point, with a search for lower states, in our DFT code, 2 runs (48 atoms): 128 to 246 s each on 8 vCPUs (AMD EPYC).", "DD-RSH-CAM relaxation, with a search for lower states, in our DFT code, 11 runs (48 atoms): 275 to 1,283 s each on 8 vCPUs (AMD EPYC, Intel Xeon).", "DD-RSH-CAM band edges of the host in our DFT code (6 atoms): 13 s on 16 vCPUs (AMD EPYC).", "DD-RSH-CAM relaxation of the host's own cell in our DFT code (6 atoms): 17 s on 8 vCPUs (AMD EPYC).", "DD-RSH-CAM band edges of the host in our DFT code (6 atoms): 32 s on 8 vCPUs (Intel Xeon)."]}